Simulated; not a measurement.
{"formula": "RbAgZnTe2", "space_group": "Cmme", "property": "electric field gradients and quadrupole couplings", "method": {"name": "r²SCAN+rVV10", "program": "dft", "known_error": "In our tests on 74 crystals, 83 quadrupole couplings of various elements lay typically 10% from the measured ones, and within 25% four times in five, though small ones can be far off."}, "notes": ["The gradients are for atoms at rest. Vzz is the tensor's principal value of largest size. A coupling is the size of eQVzz/h, for the isotope's tabulated quadrupole moment Q (Stone, IAEA, INDC(NDS)-0833, 2021).", "Spin–orbit coupling is left out, which can move the gradients at and beside Te. In our tests it moved some heavy elements' by next to nothing, and Bi's in Bi₂Se₃ by over half.", "The remaining notes are on the crystal's structure and ground state.", "r²SCAN+rVV10 puts Cu's and Ag's filled d levels too high, so such a compound's gap is typically 0.6 to 1.1 eV too narrow, and can close.", "With spin–orbit coupling a gap in r²SCAN+rVV10 is usually too narrow, so it needn't be nearer the real one than the gap without."], "values": {"sites": {"Rb": {"Vzz_1e21_V_per_m2": 2.27, "asymmetry": 0.71, "isotope": "87Rb", "quadrupole_coupling_size_MHz": 7.34, "highest_NQR_line_MHz": 3.96}, "Ag": {"Vzz_1e21_V_per_m2": -19.0, "asymmetry": 0.31}, "Zn": {"Vzz_1e21_V_per_m2": -1.26, "asymmetry": 0.04, "Vzz_axis": "along b", "isotope": "67Zn", "quadrupole_coupling_size_MHz": 3.71, "highest_NQR_line_MHz": 1.11}, "Te": {"Vzz_1e21_V_per_m2": 12.8, "asymmetry": 0.39}}}, "structure": {"cell": {"a": 6.206, "b": 14.878, "c": 7.041}, "sites": [["Rb", "4g", 0, 0.25, 0.2462], ["Ag", "4c", 0, 0, 0], ["Zn", "4b", 0.25, 0, 0.5], ["Te", "8m", 0, 0.1101, 0.7073]], "relaxed_in": "r²SCAN+rVV10", "starting_structure": "a calculated one from the Alexandria database"}, "ground_state": {"method": "r²SCAN+rVV10", "program": "dft", "energy_above_hull_meV_per_atom": 57, "magnetic_order": "none"}, "run_times": {"this_property": ["r²SCAN+rVV10 single point with electric field gradients (10 atoms, 120 k-points): 40 s on 4 vCPUs (Intel Xeon)."]}}